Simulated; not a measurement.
{"material": "amorphous SiO₂/largely crystalline HfO₂ with an oxide layer of 50% B and 50% Lu", "family": "dipole layers between amorphous silica and largely crystalline hafnia", "design": {"dopant": "B", "codopant": "Lu", "share": 50}, "added_cations_1e14_per_cm2": {"B": 3.63, "Lu": 3.63}, "method": "Learned potentials made this structure. NEP89 quenched the two films, and PET-MAD relaxed them, and then, with every mass set to 25 u, melted the middle of the stack at 5000 K, held it at 3200 K for 4.5 ps, cooled it to 1400 K in 9 ps and then to 100 K, and relaxed it. r²SCAN at 500 eV (PAW, Γ point, dipole correction) then relaxed it for up to 12 steps, towards 0.12 eV/Å. Atoms tagged 0 stayed where the potentials put them, and those tagged 2 moved as one body. The undoped stacks' and crystalline oxides' values were calculated beforehand in the DFT code, with the same PAW files. A threshold shift is the vacuum step of a blank, which is the same stack with a layer of HfO₂, less this stack's.", "check_against_measurements": "This method missed its check: for six elements, differences between mean shifts were 0.32 V off, where 0.25 was allowed and predicting no change gives 0.44. That supports a large change's direction, and not its size. The other quantities are unchecked. No measured shift was compared for B. No measured shift was compared for Lu.", "limits": "There is no silicon channel, gate metal or fixed charge, and the layer was put at the interface by hand. The potentials have no explicit long-range electrostatics. PET-MAD's energies favour large dipoles more than r²SCAN's do, so it probably exaggerates differences between layers. The slab's free faces can set its gap. The melt's height is fixed by an assumed volume for each oxide, which the added thickness mostly repeats.", "note": "This is one small glass. Its step scatters from glass to glass by 0.6 to 1.2 V, depending on the layer, so only the mean of many is a prediction. A state's shares are as the DFT code divides it among the atoms, and another division would give other shares.", "zero_of_the_shifts": "The blank only adds HfO₂ to HfO₂, which should shift nothing, yet its vacuum step lies 0.26 ± 0.05 V from that of the stack with no layer, for an unknown cause. So the zero of these shifts is unsure by about that much, and those from the blank were mostly more negative than the measured ones. This layer's mean shift is negative from the blank and positive from the stack with no layer, so the calculation doesn't show which way it moves a threshold.", "threshold_shift_of_all_cells_V": {"mean": -0.141, "standard_error": 0.079, "cells": 125, "mean_from_the_stack_with_no_layer": 0.133}, "r2SCAN": {"vacuum_step_hafnia_less_silica_eV": 0.435, "slab_gap_eV": 3.676, "highest_filled_state_shares": {"O": 0.94, "Si": 0.0, "Hf": 0.06, "B": 0.0, "Lu": 0.0}, "lowest_empty_state_shares": {"O": 0.72, "Si": 0.23, "Hf": 0.02, "B": 0.01, "Lu": 0.03}, "threshold_shift_V": -1.451, "largest_force_left_eV_per_angstrom": 0.025, "dopants": {"B": {"effective_coordination_number": 2.79, "oxygen_bond_angstrom": 1.353, "share_of_its_oxygens_on_Si": 0.36, "share_of_its_oxygens_on_Hf": 0.55}, "Lu": {"effective_coordination_number": 4.92, "oxygen_bond_angstrom": 2.187, "share_of_its_oxygens_on_Si": 0.29, "share_of_its_oxygens_on_Hf": 0.65}}, "Si_O_Si_bridges": 43, "oxygens_on_one_Si": 10, "O_O_bonds": 0}, "structure_from_the_learned_potentials": {"cell_angstrom": [10.5, 10.5, 29.0], "elements": "O Si O O O Si Si Si Si O O Si O O O O Si O O O O O O Si O Si O O O O O Si O O O O Si O O Si O O Si O Si Si O O O Si Si Si Si O Si Si O Si O O O Si Si O O O O O O O O O O Hf O O O Hf Hf Hf O O O Hf O O O O Hf Hf Hf Hf O Hf Hf O O O O O Hf Hf O O O Hf Hf Hf O O O O O O O Hf O O O O O O O Hf O O Hf Hf Hf O O Hf O O O O Hf O O O O O O Hf B B O B O O O B O O O O Lu O Lu O O Lu Lu O", "tags": "10011101111111000001100011010111011110101011100001010001110100000111000122221112212121111111212211222121222122221112111221121212211122112211221211111111111111111111", "positions_angstrom": [[4.988, 10.09, 12.042], [4.524, 10.298, 5.888], [1.972, 4.996, 6.434], [3.471, 0.112, 9.931], [2.373, 5.545, 10.811], [3.99, 3.048, 12.234], [3.104, 3.962, 7.004], [10.407, 6.887, 12.399], [5.903, 8.994, 11.172], [1.1, 8.951, 9.791], [5.118, 6.553, 16.395], [0.856, 10.031, 10.939], [3.313, 1.567, 12.259], [7.269, 3.455, 10.767], [4.598, 0.019, 7.526], [3.506, 0.895, 5.225], [0.924, 6.164, 6.9], [7.426, 4.479, 6.281], [9.435, 8.549, 8.598], [0.463, 5.354, 12.638], [7.443, 9.281, 11.37], [1.912, 10.171, 6.83], [0.801, 6.593, 8.469], [9.848, 1.529, 6.232], [1.231, 7.782, 12.804], [6.127, 5.228, 16.251], [3.828, 8.836, 5.664], [8.091, 0.889, 12.62], [4.62, 3.964, 6.337], [1.177, 3.362, 10.935], [4.74, 6.042, 10.14], [0.091, 7.708, 9.403], [3.237, 8.404, 8.183], [4.159, 3.553, 10.708], [5.521, 2.706, 12.772], [2.865, 4.018, 12.903], [3.545, 0.18, 11.536], [7.57, 10.186, 7.482], [9.168, 7.281, 13.279], [2.565, 8.672, 6.708], [10.021, 9.777, 11.79], [9.697, 3.078, 6.639], [6.837, 3.688, 12.343], [5.713, 7.592, 11.913], [5.96, 6.186, 11.176], [2.15, 1.126, 6.108], [9.974, 0.565, 7.546], [9.91, 5.659, 6.516], [6.497, 2.114, 6.868], [3.618, 4.916, 9.976], [7.138, 0.727, 6.298], [8.568, 10.442, 11.417], [8.919, 4.444, 6.987], [8.658, 4.427, 8.606], [4.135, 9.626, 8.811], [7.335, 4.503, 9.514], [5.399, 9.009, 9.644], [1.657, 4.583, 11.903], [6.092, 4.233, 8.484], [2.202, 9.767, 11.976], [2.488, 2.455, 7.004], [8.942, 10.105, 8.364], [6.124, 3.7, 6.94], [1.508, 7.546, 6.226], [8.492, 1.073, 5.453], [7.255, 5.985, 10.211], [8.721, 0.342, 9.828], [10.124, 7.038, 10.786], [3.309, 4.565, 8.47], [6.03, 0.002, 5.352], [0.724, 1.404, 5.375], [6.064, 5.128, 12.384], [3.58, 2.711, 21.957], [5.33, 3.828, 22.238], [0.083, 5.238, 21.756], [5.324, 5.199, 23.707], [1.616, 4.036, 20.193], [7.37, 0.203, 19.603], [6.57, 5.268, 19.592], [7.083, 1.245, 23.348], [7.081, 10.488, 21.766], [5.177, 3.889, 20.13], [1.829, 10.449, 23.72], [4.368, 2.517, 16.64], [7.078, 7.962, 21.949], [8.868, 1.436, 19.948], [0.352, 1.712, 17.624], [1.934, 6.478, 19.822], [1.956, 7.954, 18.386], [3.303, 0.431, 19.666], [0.013, 5.582, 19.676], [1.147, 3.282, 16.721], [3.568, 5.239, 21.757], [10.046, 10.433, 16.699], [8.834, 3.827, 22.241], [8.827, 5.201, 23.708], [1.244, 9.528, 17.131], [6.873, 9.057, 18.246], [8.836, 10.449, 23.718], [5.331, 10.45, 23.721], [5.328, 9.08, 22.248], [3.399, 5.037, 19.465], [3.577, 10.487, 21.764], [5.009, 6.375, 19.434], [0.083, 2.712, 21.959], [3.574, 6.49, 23.342], [1.831, 3.829, 22.245], [0.021, 2.452, 19.645], [0.082, 10.489, 21.76], [0.076, 7.963, 21.952], [5.334, 2.392, 23.768], [1.823, 7.642, 23.772], [9.177, 3.997, 20.179], [2.339, 9.206, 19.861], [8.308, 0.691, 17.558], [3.582, 1.242, 23.348], [2.594, 2.324, 15.656], [8.379, 6.311, 19.394], [5.348, 0.152, 19.784], [1.833, 2.391, 23.775], [5.328, 7.639, 23.77], [9.062, 8.636, 16.522], [3.628, 0.63, 17.637], [7.075, 6.492, 23.337], [0.036, 7.367, 18.463], [7.073, 5.238, 21.752], [9.428, 2.227, 14.085], [8.828, 9.08, 22.244], [0.082, 1.24, 23.348], [0.246, 4.349, 18.128], [7.797, 1.534, 15.384], [8.58, 8.015, 18.479], [7.084, 2.713, 21.954], [8.824, 7.642, 23.769], [3.771, 8.385, 17.119], [1.731, 1.482, 20.002], [1.826, 9.08, 22.245], [3.576, 7.962, 21.958], [0.122, 2.008, 12.524], [3.198, 3.619, 17.878], [1.827, 5.2, 23.718], [8.832, 2.392, 23.775], [8.728, 9.208, 20.04], [0.076, 6.494, 23.342], [0.727, 2.15, 11.352], [2.02, 8.782, 13.179], [5.303, 3.962, 15.632], [7.449, 1.334, 16.715], [3.003, 6.275, 17.566], [6.198, 1.516, 17.232], [2.671, 9.136, 14.231], [4.014, 7.016, 17.005], [6.61, 4.711, 17.709], [6.541, 9.322, 15.02], [0.092, 0.6, 14.989], [0.993, 1.071, 10.507], [5.395, 9.811, 16.927], [10.402, 3.458, 15.226], [7.963, 7.728, 14.895], [4.617, 0.771, 15.262], [7.346, 5.883, 15.456], [2.501, 0.169, 15.696], [6.279, 0.602, 13.993], [8.028, 3.493, 13.346]]}, "structure_after_r2SCAN": {"cell_angstrom": [10.5, 10.5, 29.0], "elements": "O Si O O O Si Si Si Si O O Si O O O O Si O O O O O O Si O Si O O O O O Si O O O O Si O O Si O O Si O Si Si O O O Si Si Si Si O Si Si O Si O O O Si Si O O O O O O O O O O Hf O O O Hf Hf Hf O O O Hf O O O O Hf Hf Hf Hf O Hf Hf O O O O O Hf Hf O O O Hf Hf Hf O O O O O O O Hf O O O O O O O Hf O O Hf Hf Hf O O Hf O O O O Hf O O O O O O Hf B B O B O O O B O O O O Lu O Lu O O Lu Lu O", "tags": "10011101111111000001100011010111011110101011100001010001110100000111000122221112212121111111212211222121222122221112111221121212211122112211221211111111111111111111", "positions_angstrom": [[4.981, 10.046, 12.01], [4.524, 10.298, 5.888], [1.972, 4.996, 6.434], [3.463, 0.098, 9.923], [2.309, 5.485, 10.793], [3.937, 2.998, 12.222], [3.104, 3.962, 7.004], [10.329, 6.81, 12.36], [5.894, 8.943, 11.147], [1.098, 8.884, 9.82], [4.956, 6.412, 16.322], [0.839, 9.972, 10.959], [3.267, 1.517, 12.236], [7.238, 3.421, 10.748], [4.598, 0.019, 7.526], [3.506, 0.895, 5.225], [0.924, 6.164, 6.9], [7.426, 4.479, 6.281], [9.435, 8.549, 8.598], [0.39, 5.286, 12.602], [7.448, 9.182, 11.253], [1.912, 10.171, 6.83], [0.801, 6.593, 8.469], [9.848, 1.529, 6.232], [1.168, 7.708, 12.69], [5.947, 5.081, 16.155], [3.828, 8.836, 5.664], [7.982, 0.782, 12.581], [4.62, 3.964, 6.337], [1.12, 3.293, 10.917], [4.696, 6.016, 10.168], [0.064, 7.681, 9.411], [3.237, 8.404, 8.183], [4.113, 3.51, 10.696], [5.471, 2.651, 12.733], [2.804, 3.966, 12.879], [3.525, 0.131, 11.531], [7.57, 10.186, 7.482], [9.092, 7.215, 13.234], [2.565, 8.672, 6.708], [9.985, 9.714, 11.772], [9.697, 3.078, 6.639], [6.789, 3.627, 12.329], [5.689, 7.558, 11.915], [5.929, 6.146, 11.189], [2.15, 1.126, 6.108], [9.974, 0.565, 7.546], [9.91, 5.659, 6.516], [6.497, 2.114, 6.868], [3.582, 4.885, 9.991], [7.138, 0.727, 6.298], [8.534, 10.374, 11.39], [8.919, 4.444, 6.987], [8.658, 4.427, 8.606], [4.135, 9.626, 8.811], [7.33, 4.486, 9.52], [5.383, 8.969, 9.621], [1.591, 4.517, 11.882], [6.092, 4.233, 8.484], [2.195, 9.708, 11.978], [2.488, 2.455, 7.004], [8.942, 10.105, 8.364], [6.124, 3.7, 6.94], [1.508, 7.546, 6.226], [8.492, 1.073, 5.453], [7.22, 5.962, 10.214], [8.713, 0.337, 9.819], [10.043, 6.966, 10.746], [3.309, 4.565, 8.47], [6.03, 0.002, 5.352], [0.724, 1.404, 5.375], [6.034, 5.078, 12.381], [3.384, 2.489, 21.868], [5.134, 3.606, 22.15], [-0.113, 5.016, 21.668], [5.127, 4.976, 23.618], [1.416, 3.843, 20.088], [7.191, 0.017, 19.55], [6.396, 5.034, 19.508], [6.887, 1.022, 23.259], [6.885, 10.266, 21.677], [4.976, 3.679, 20.029], [1.633, 10.226, 23.631], [4.202, 2.383, 16.543], [6.881, 7.74, 21.86], [8.682, 1.239, 19.911], [0.172, 1.577, 17.552], [1.751, 6.308, 19.748], [1.768, 7.774, 18.313], [3.128, 0.263, 19.602], [-0.179, 5.41, 19.604], [1.02, 3.16, 16.701], [3.372, 5.016, 21.668], [9.87, 10.289, 16.644], [8.638, 3.604, 22.152], [8.631, 4.979, 23.62], [1.053, 9.379, 17.081], [6.701, 8.894, 18.164], [8.639, 10.227, 23.629], [5.134, 10.227, 23.632], [5.132, 8.857, 22.16], [3.214, 4.863, 19.409], [3.381, 10.265, 21.676], [4.86, 6.171, 19.366], [-0.114, 2.489, 21.87], [3.378, 6.268, 23.253], [1.635, 3.607, 22.156], [-0.17, 2.243, 19.59], [-0.114, 10.267, 21.672], [-0.12, 7.741, 21.863], [5.138, 2.169, 23.679], [1.627, 7.42, 23.683], [8.992, 3.804, 20.067], [2.185, 9.026, 19.762], [8.13, 0.54, 17.511], [3.386, 1.02, 23.259], [2.428, 2.175, 15.575], [8.173, 6.129, 19.324], [5.178, 0.06, 19.65], [1.637, 2.169, 23.686], [5.132, 7.417, 23.681], [8.896, 8.487, 16.454], [3.463, 0.492, 17.551], [6.879, 6.27, 23.248], [-0.156, 7.216, 18.418], [6.877, 5.015, 21.664], [9.355, 2.112, 14.073], [8.632, 8.857, 22.156], [-0.114, 1.018, 23.26], [0.073, 4.276, 18.003], [7.706, 1.443, 15.345], [8.396, 7.823, 18.415], [6.888, 2.49, 21.865], [8.628, 7.419, 23.68], [3.611, 8.239, 17.059], [1.553, 1.293, 19.937], [1.63, 8.857, 22.156], [3.38, 7.74, 21.869], [0.02, 1.917, 12.469], [3.016, 3.465, 17.785], [1.631, 4.977, 23.63], [8.636, 2.17, 23.686], [8.546, 9.008, 19.962], [-0.12, 6.271, 23.253], [0.668, 2.078, 11.325], [1.965, 8.658, 13.149], [5.11, 3.837, 15.501], [7.306, 1.218, 16.662], [2.845, 6.115, 17.495], [6.037, 1.413, 17.111], [2.582, 8.963, 14.228], [3.853, 6.868, 16.944], [6.424, 4.525, 17.598], [6.425, 9.235, 14.971], [-0.06, 0.436, 14.928], [0.982, 0.998, 10.493], [5.233, 9.671, 16.876], [10.336, 3.357, 15.142], [7.812, 7.608, 14.839], [4.452, 0.646, 15.165], [7.17, 5.741, 15.359], [2.333, 0.03, 15.671], [6.176, 0.535, 13.992], [7.981, 3.405, 13.315]]}, "run_times": ["melt and quench of 2 cells with the learned potential PET-MAD, 64 runs (164 atoms): 3,859 to 5,714 s each on 4 vCPUs (AMD EPYC, Intel Xeon).", "r²SCAN relaxation, 127 runs (164 atoms): 118 to 786 s each on 16 vCPUs (AMD EPYC, Intel Xeon).", "HSE06 single point, 4 runs (164 atoms): 453 to 815 s each on 16 vCPUs (AMD EPYC, Intel Xeon)."]}